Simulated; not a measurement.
{"formula": "Ba2Au4SnBi3", "space_group": "P-4m2", "property": "Bader charges", "method": {"name": "r²SCAN+rVV10, with Bader's analysis of the density", "program": "our DFT code", "known_error": "In our tests on over 100 crystals, our DFT code's and VASP's mean charges of an element differed by 0.01 e in the median, and by about 0.3 e at most, in perchlorates, where our DFT code's match a calculation with all the electrons."}, "notes": ["Sites are numbered by element in the order of the structure's list, and are given only where an element's atoms differ by 0.05 e or more.", "A Bader charge is not an oxidation state: in a salt it's usually smaller, and in an alloy it also counts how the atoms share the space.", "Our own script averages the atoms' charges, and gives any maximum of the density on a bond between two like atoms of a non-metal or metalloid to those atoms.", "Electrons between the atoms, as in an electride, count as an atom's unless the density has a maximum there.", "The values leave out spin–orbit coupling."], "values": {"mean_charges_e": {"Ba": 1.33, "Au": -0.82, "Sn": 0.25, "Bi": 0.12}, "charges_of_unlike_sites_e": {"Au1": -0.69, "Au2": -0.69, "Au3": -0.95, "Bi1": 0.17, "Bi2": 0.1}, "mean_basin_volumes_Å3": {"Ba": 28.2, "Au": 27.8, "Sn": 26.2, "Bi": 28.4}}, "structure": {"cell": {"a": 4.998, "c": 11.168}, "sites": [["Ba", "2g", 0, 0.5, 0.2387], ["Au", "1a", 0, 0, 0], ["Au", "1b", 0.5, 0.5, 0], ["Au", "2g", 0, 0.5, 0.6221], ["Sn", "1c", 0.5, 0.5, 0.5], ["Bi", "1d", 0, 0, 0.5], ["Bi", "2g", 0, 0.5, 0.8719]], "relaxed_in": "r²SCAN+rVV10", "starting_structure": "a calculated one from the Alexandria database"}, "ground_state": {"method": "r²SCAN+rVV10", "program": "our DFT code", "energy_above_hull_meV_per_atom": 26, "magnetic_order": "none"}, "run_times": {"this_property": ["Our DFT code, r²SCAN+rVV10 single point with Bader charges (10 atoms, 294 k-points): 58 s on 4 vCPUs (Intel Xeon)."]}}